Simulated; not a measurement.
{"formula": "ZrMnAs2", "space_group": "P4/nmm", "property": "plasma frequency and Fermi velocity", "method": {"name": "r²SCAN", "program": "The DFT code and BoltzTraP2 26.3.1", "known_error": "In our tests on 28 metals, its plasma frequencies missed the measured ones by 13% in the median and were mostly too high, most of all in the magnets Fe and FeSn, at 1.7 and 2.6 times the measured."}, "notes": ["BoltzTraP2 interpolated the bands from 910 irreducible k-points. The sums over the Fermi surface are at 300 K, without spin–orbit coupling. The plasma frequency is Drude's, unscreened. All electrons are taken to have one mean free path λ, which isn't calculated. Correlations that make electrons heavier are left out.", "These are the figures of the magnetic order that is given, and can change much with that order.", "The remaining notes are on the crystal's structure and ground state.", "r²SCAN can give a metal moments that are too large, or that the real one lacks, and can choose the wrong order."], "structure": {"origin_choice": 2, "cell": {"a": 3.799, "c": 9.665}, "sites": [["Zr", "2c", 0.25, 0.25, 0.2797], ["Mn", "2a", 0.75, 0.25, 0], ["As", "2b", 0.75, 0.25, 0.5], ["As", "2c", 0.25, 0.25, 0.8204]], "relaxed_in": "r²SCAN", "starting_structure": "a calculated one from the Alexandria database"}, "values": {"plasma_frequency_eV": 4.27, "rms_fermi_velocity_1e5_m_per_s": 5.38, "resistivity_times_mean_free_path_1e-16_ohm_m2": 17.6, "lowest_plasma_frequency_eV": 2.16, "highest_plasma_frequency_eV": 5.0, "resistivity_times_mean_free_path_along_best_axis_1e-16_ohm_m2": 13.4, "resistivity_times_mean_free_path_along_worst_axis_1e-16_ohm_m2": 48.4, "spin_polarisation_of_current_percent": 18}, "ground_state": {"method": "r²SCAN", "program": "dft", "energy_above_hull_meV_per_atom": 126, "magnetic_order": "ferromagnetic"}, "notes_on_the_results": {"notes": ["The plasma frequency is 5.00 eV in the ab plane and 2.16 along c, with a root mean square of 4.27.", "The resistivity times λ is 13.4 × 10⁻¹⁶ Ω m² in the ab plane and 48.4 along c, with a harmonic mean of 17.6.", "The mean plasma frequency is 3.27 eV for the majority spin and 2.74 eV for the minority spin, which add in squares. In these sums the two spins have 0.09 and 0.33 states per eV and atom, with root-mean-square velocities of 8.86 and 3.90 × 10⁵ m/s. With one relaxation time, the current's spin polarisation is 18%, in favour of the majority spin."]}, "run_times": {"this_property": ["r²SCAN single point with band energies, 8 runs (8 atoms, 1,024 k-points, spin-polarised): from 14 s (bands at 360 k-points) to 31 s (bands at 455 k-points) on 16 vCPUs (AMD EPYC), summing to 2.9 min.", "BoltzTraP2, band interpolation and Boltzmann transport, 4 runs (8 atoms): from 8 s (10 bands, 360 irreducible k-points) to 17 s (10 bands, 910 irreducible k-points) on 4 vCPUs (AMD EPYC), summing to 44 s.", "Together these used 50 vCPU-minutes."]}}